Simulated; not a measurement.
{"formula": "Ag5Au6Al", "space_group": "Cmmm", "property": "optical response and colour of a metal", "method": {"name": "r²SCAN", "program": "dft", "known_error": "In our tests on 21 metals, its reflectance near 633 nm missed the measured one by 4 percentage points in the median, but by 19 to 28 in copper, TiN and AuAl₂, and in an earlier test by 38 in VN."}, "notes": ["The spectrum is that of independent particles, without local fields or spin–orbit coupling. The free electrons' damping isn't calculated, but taken as 0.1 eV. The transitions between bands are smeared by 0.1 eV, and their lifetimes, which would smooth peaks and dips, are left out.", "A reflectance is a flat surface's at normal incidence, and the colour is that of its mirror reflection in daylight. They and ε are means over polarisations. The film is free-standing and has that mean ε, and the sunlight is AM1.5G. The sphere is far smaller than the wavelength, and a value for a range is a mean over photon energy.", "r²SCAN puts the filled d bands of Ag and Au too high, so any transitions from them begin too low, in a true metal by some tenths of an eV.", "The lowest plasmon is taken as the first energy at which ε₁ rises through zero with an ε₂ under 2, or under 5 if that zero is sharp."], "values": {"unscreened_plasma_energy_of_free_electrons_eV": 7.64, "least_unscreened_plasma_energy_over_polarisations_eV": 7.42, "polarisation_of_plasmon_and_onset": "none, as they are those of the mean ε", "lowest_plasmon_eV": null, "interband_onset_eV": null, "reflectance_percent": {"450 nm": 51, "550 nm": 77, "633 nm": 88, "650 nm": 89}, "permittivity_at_633_nm": {"ε1": -15, "ε2": 4.4}, "interband_ε2": {"0.5 eV": 80, "0.75 eV": 34, "1 eV": 16, "1.25 eV": 10, "1.5 eV": 6.2, "2 eV": 3.6, "3 eV": 6.8, "5 eV": 4.4}, "plasmonic_quality_−ε1/ε2_at_633_nm": 3.5, "colour_CIELAB": {"L*": 90, "a*": 1, "b*": 21, "C*": 21}, "sunlight_absorbed_by_an_opaque_piece_percent": 18, "daylight_through_a_10_nm_film_percent": 50, "width_of_hyperbolic_range_eV": 0.0, "absorption_of_a_small_sphere_in_water_um2_per_um3": {"400 to 700 nm": 31, "700 to 1350 nm": 1.2}, "mean_interband_ε2_from_800_to_2500_nm": 24}, "structure": {"cell": {"a": 4.119, "b": 12.426, "c": 8.039}, "sites": [["Ag", "2a", 0, 0, 0], ["Ag", "4i", 0, 0.3333, 0], ["Ag", "4j", 0, 0.3317, 0.5], ["Au", "4l", 0, 0.5, 0.2646], ["Au", "8n", 0, 0.1632, 0.2541], ["Al", "2d", 0, 0, 0.5]], "relaxed_in": "r²SCAN", "starting_structure": "a calculated one from the Alexandria database"}, "ground_state": {"method": "r²SCAN", "program": "dft", "energy_above_hull_meV_per_atom": 23, "magnetic_order": "none"}, "notes_on_the_results": {"notes": ["The free electrons' plasma energy is 7.64 eV (8.0 along a, 7.4 along b and 7.5 along c). The mean ε₁ first rises through zero at 6.00 eV, but with an ε₂ of 3.5 that is too damped to count as a plasmon. With such a loss a zero counts only if its width is under a fifth of its energy, and this one's width is more than that energy. The mean ε has no plasmon up to 22 eV.", "Up to 8 eV, the mean ε₂ of the transitions between bands has a local peak of 6.8 at 3.0 eV. It is already over 1 at 0.3 eV, the lowest energy that is looked at, so no onset is given.", "At 633 nm, depending on the polarisation, it reflects 90% along a, 88% along b and 86% along c, a contrast of 4 points.", "The absorption of a small sphere of it in water has no strong, clear peak between 0.5 and 5 eV, but rises to 85 μm² per μm³ by 5 eV. The sphere's plasmon needs ε₁ near −3.5 and a small ε₂.", "From 5.75 eV to 6.16 eV, ε₁ is negative for one polarisation and positive for another. But to count as hyperbolic it has to be larger in size than ε₂ in both, and no such range is 0.05 eV wide. Within that stretch it comes nearest at 5.93 eV, where ε is −0.18 + 3.6i along a, −0.20 + 3.4i along b and 0.22 + 3.6i along c."]}, "run_times": {"this_property": ["r²SCAN single point with independent-particle optics (12 atoms, 288 k-points, 144-point k-mesh for the optics, 170 bands, k·p interpolation between the k-points): 2.4 min on 4 vCPUs (AMD EPYC)."]}}